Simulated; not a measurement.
{"formula": "AcVO4", "space_group": "I4_1/amd", "property": "refractive index and optical absorption", "method": {"name": "r²SCAN by independent particles, moved to HSE06's gap, without excitons, local fields, phonons or spin–orbit coupling", "program": "dft", "known_error": "In our tests on 54 crystals with direct gaps over 1.2 eV, it missed the refractive index measured below the gap by 3% on average, while Abbe numbers were about a quarter too high, and absorption near the edge was often only half the measured."}, "notes": ["The onsets share the error of HSE06's gap. In our tests on 35 oxides of early transition metals to which it gave over 4 eV, HSE06's gap was always wider than the measured one, mostly an edge of absorption, by 1.0 eV on average.", "The remaining notes are on the crystal's structure and ground state.", "In our tests on thirteen oxides of pentavalent V, the gap in r²SCAN was from 13% narrower than the measured one to 30% wider, and more often wider."], "structure": {"origin_choice": 2, "cell": {"a": 7.644, "c": 6.712}, "sites": [["Ac", "4a", 0, 0.75, 0.125], ["V", "4b", 0, 0.25, 0.375], ["O", "16h", 0, 0.0763, 0.2135]], "relaxed_in": "r²SCAN", "starting_structure": "a calculated one, made by putting other elements into a structure from the Materials Project or the Crystallography Open Database and relaxing it with the learned potential PET-OMat"}, "values": {"refractive_index_at_long_wavelengths": 1.95, "electronic_permittivity": 3.82, "refractive_index_at_589_nm": 2.0, "refractive_index_at_589_nm_by_polarisation": {"across c": 1.94, "along c": 2.11}, "birefringence_at_long_wavelengths": 0.149, "birefringence_at_589_nm": 0.162, "abbe_number": 30, "onset_of_direct_absorption_at_1_per_μm_eV": 4.94, "onset_above_band_gap_eV": 0.27, "onset_of_direct_absorption_at_10_per_μm_eV": 5.32, "direct_absorption_at_589_nm_per_μm": 0, "efficiency_of_an_ideal_solar_cell_0.5_μm_thick_by_direct_absorption_percent": 0.0}, "ground_state": {"method": "r²SCAN", "program": "dft", "energy_above_hull_meV_per_atom": 0, "magnetic_order": "none"}, "notes_on_the_results": {"notes": ["Every transition is moved up by 1.15 eV, which makes the least direct gap 4.74 eV, as in HSE06. The band gap in HSE06 is 4.67 eV, and without phonons nothing is absorbed between the two.", "The transition across r²SCAN's least direct gap, at Γ, is forbidden or nearly so: its Kane energy 2|p|²/m is under 0.01 eV. The first transition at that point whose mean Kane energy is 1 eV or more lies 0.35 eV higher.", "Some polarisation reaches 1 per μm at 4.91 eV, and at 5.08 eV all of them do, a spread of 0.17 eV. By axis, it is first reached at 4.91 eV across c and 5.08 eV along c.", "Up to 12 eV, the mean ε₂, smoothed by 0.1 eV, has 6 peaks, of which the lowest in energy and the most prominent are 5.8 at 5.7 eV, 4.9 at 7.3 eV, 5.8 at 8.0 eV and 3.7 at 10.3 eV."]}, "run_times": {"this_property": ["HSE06 single point with band energies (12 atoms, 3×3×3 k-mesh, bands at 4 k-points): 17 s on 16 vCPUs (AMD EPYC).", "r²SCAN single point with independent-particle optics, 2 runs (12 atoms, 5×5×5 k-mesh): 20 s (1 k-point for the optics, 57 empty bands) and 3.3 min (75 empty bands, k·p interpolation between the k-points) on 4 vCPUs (Intel Xeon).", "Together these used 19 vCPU-minutes."]}}